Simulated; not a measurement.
{"formula": "Cu2F5", "space_group": "C2/c", "property": "orbital make-up of the electronic states", "method": {"name": "r²SCAN, with Löwdin's projections of the states", "program": "our DFT code", "known_error": "In our tests on 61 crystals, our DFT code and VASP agreed within 0.05 eV on a centre and 1 point on a share nine times in ten, but another choice of orbitals often changes a share by 10 to 60% of itself, and typically moves a centre by 0.1 eV, or by 0.3 for an early metal's d and 0.7 for a metal's p."}, "notes": ["Our DFT code projects the states on free atoms' orbitals, made orthogonal by Löwdin's method, and our own script averages over energy, so counts and shares are approximate.", "A shell's centre is the mean energy of the middle 80% of its filled states, over all its element's atoms, and its marks are the means around their 10% and 90% points. Its count includes its share of the bonds, so a formally empty shell has one too.", "What a shell has below the lowest energy that is counted, as in the 2s bands of N, O and F, is left out, so its count can be short.", "Energies are from the valence-band top, and states are counted down to −12 eV. A shell may have gaps between its marks, so its centre is a mean and needn't be a level. Weight in a distant band can pull a mark far out, and the centre too.", "The shares of the highest filled and the lowest empty state are means over any states that are degenerate with them. Those within 0.3 eV can differ, since a flatter band nearby can outweigh that state.", "The rest of the states lies in shells that aren't named, such as most elements' outer s, or in no orbital, as between the atoms. Most metals' empty p shells aren't projected on, so their neighbours' counts and shares take in part of that weight.", "The remaining notes are on the crystal's structure and ground state.", "r²SCAN can choose the wrong magnetic order, or give one to a crystal that really has none."], "caution": "The crystal's structure or ground state is in some doubt; see the notes after the results.", "structure": {"cell": {"a": 12.919, "b": 4.704, "c": 5.239, "beta": 103.03}, "sites": [["Cu", "8f", 0.1415, 0.247, 0.2843], ["F", "4e", 0, 0.1116, 0.25], ["F", "8f", 0.1089, 0.4272, 0.9606], ["F", "8f", 0.1974, 0.0714, 0.6209]], "relaxed_in": "r²SCAN", "starting_structure": "a calculated one from the Open Quantum Materials Database"}, "values": {"filled_shells": {"Cu 3d": {"electrons_per_atom": 8.9, "centre_eV": -3.21, "lower_mark_eV": -5.9, "upper_mark_eV": -1.3}, "F 2p": {"electrons_per_atom": 5.7, "centre_eV": -3.71, "lower_mark_eV": -6.2, "upper_mark_eV": -1.5}}, "shares_within_0.3_eV_of_the_valence_band_top_percent": {"Cu 3d": 67, "F 2p": 29, "the rest": 4}, "shares_within_0.3_eV_of_the_conduction_band_bottom_percent": {"Cu 3d": 64, "F 2p": 34, "the rest": 3}, "shares_of_the_highest_filled_state_percent": {"Cu 3d": 66, "F 2p": 31, "the rest": 3}, "shares_of_the_lowest_empty_state_percent": {"Cu 3d": 66, "F 2p": 31, "the rest": 3}}, "ground_state": {"method": "r²SCAN", "program": "our DFT code", "energy_above_hull_meV_per_atom": 6, "magnetic_order": "antiferromagnetic"}, "notes_on_the_results": {"notes": ["The remaining notes are on the crystal's structure and ground state.", "Without a U, the gap in r²SCAN of a compound with moments on an open d shell can be several times too narrow."]}, "run_times": {"this_property": ["Our DFT code, r²SCAN single point with density of states (14 atoms, 294 k-points, 1,859-point k-mesh for the density of states, spin-polarised): 2.0 min on 16 vCPUs (AMD EPYC)."]}}